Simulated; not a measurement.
{"formula": "La2Cu3Si5", "space_group": "Ibam", "property": "Bader charges", "method": {"name": "r²SCAN, with Bader's analysis of the density", "program": "our DFT code", "known_error": "In our tests on over 100 crystals, our DFT code's and VASP's mean charges of an element differed by 0.01 e in the median, and by about 0.3 e at most, in perchlorates, where our DFT code's match a calculation with all the electrons."}, "notes": ["Sites are numbered by element in the order of the structure's list, and are given only where an element's atoms differ by 0.05 e or more.", "A Bader charge is not an oxidation state: in a salt it's usually smaller, and in an alloy it also counts how the atoms share the space.", "Our own script averages the atoms' charges, and gives any maximum of the density on a bond between two like atoms of a non-metal or metalloid to those atoms.", "Electrons between the atoms, as in an electride, count as an atom's unless the density has a maximum there."], "values": {"mean_charges_e": {"La": 1.5, "Cu": -0.39, "Si": -0.36}, "charges_of_unlike_sites_e": {"Cu1": -0.27, "Cu2": -0.45, "Si1": -0.34, "Si2": -0.3, "Si3": -0.44}, "mean_basin_volumes_Å3": {"La": 20.6, "Cu": 14.6, "Si": 17.6}}, "structure": {"cell": {"a": 9.805, "b": 11.865, "c": 5.942}, "sites": [["La", "8j", 0.2443, 0.3759, 0], ["Cu", "4a", 0, 0, 0.25], ["Cu", "8j", 0.1202, 0.6311, 0], ["Si", "4b", 0.5, 0, 0.25], ["Si", "8g", 0, 0.2419, 0.25], ["Si", "8j", 0.1351, 0.1179, 0]], "relaxed_in": "r²SCAN", "starting_structure": "a calculated one from the Alexandria database"}, "ground_state": {"method": "r²SCAN", "program": "our DFT code", "energy_above_hull_meV_per_atom": 72, "magnetic_order": "none"}, "run_times": {"this_property": ["Our DFT code, r²SCAN single point with Bader charges (20 atoms, 288 k-points): 28 s on 16 vCPUs (AMD EPYC)."]}}